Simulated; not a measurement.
{"formula": "Mn3VS6", "space_group": "R3", "property": "magnetocrystalline anisotropy and orbital moments", "method": {"name": "r²SCAN with spin–orbit coupling, in the projected form, by second variation, summed by tetrahedra, without the spins' canting", "program": "dft", "known_error": "On 20 ferromagnetic metals in our tests, given their measured structures and orders, it had the measured easy direction for 16 and the anisotropy constant within a factor of two for 10, but another order can reverse its sign. r²SCAN has no unique form for spins that can tilt. On 60 random magnets with small cells, in the DFT code but with smearing, older PAW data and coarser k-meshes, the spin–orbit part in its multicollinear form, which we trust less, differed from the projected form's by a median of 21%, and had the other sign for 6."}, "notes": ["These values belong to the calculated collinear order, which may well not be the real one, and another order would have others.", "The anisotropy is for 0 K, and includes the dipolar energy. We haven't tested the orbital moments against measurements.", "An element's sites are numbered as they come in the structure.", "The remaining notes are on the crystal's structure and ground state.", "Without a U, r²SCAN can turn an insulating sulfide or selenide with moments into a metal, as r²SCAN did GaV₄S₈ in our tests, though most such metals had no gap in HSE06 either.", "r²SCAN can give a metal moments that are too large, or that the real one lacks, and can choose the wrong order."], "caution": "Some of these results are doubtful; see the notes after them.", "values": {"anisotropy_constant_MJ_per_m3": 0.043, "anisotropy_energy_meV_per_magnetic_atom": 0.012, "easy_axis": "c", "direction_is_clear_of_the_k_point_error": false, "spin_magnetisation_T": 0.92, "orbital_moments_μB": {"spins along c": {"Mn1": 0.001, "Mn2": 0.002, "Mn3": 0.002, "V": -0.026}, "spins along a": {"Mn1": 0.002, "Mn2": 0.003, "Mn3": 0.003, "V": -0.029}}}, "structure": {"cell": {"a": 6.116, "c": 16.507}, "sites": [["Mn", "3a", 0, 0, 0], ["Mn", "3a", 0, 0, 0.1922], ["Mn", "3a", 0, 0, 0.5003], ["V", "3a", 0, 0, 0.6945], ["S", "9b", -0.0019, 0.3107, 0.0941], ["S", "9b", 0.0249, 0.6648, 0.2621]], "relaxed_in": "r²SCAN", "starting_structure": "a calculated one from the Alexandria database"}, "ground_state": {"method": "r²SCAN", "program": "dft", "energy_above_hull_meV_per_atom": 43, "magnetic_order": "ferromagnetic"}, "notes_on_the_results": {"notes": ["Spin–orbit coupling is added to the collinear state by second variation. In r²SCAN the spin moments within atomic spheres are Mn1 3.82, Mn2 3.83, Mn3 3.84, V 1.79, S1 −0.09, S2 −0.07 μB. The magnetic atoms are taken to be those of Mn1, Mn2, Mn3 and V.", "The easy axis comes out as c. Spins at right angles to it, along a, cost 0.0119 meV per magnetic atom more, so K = 0.043 MJ/m³, to within about 0.022 from the k-points and how they are summed. K is too near its error, so which direction is easier isn't settled.", "In meV per magnetic atom, the energy along a less that along c is made of +0.0058 from spin–orbit coupling in second variation with smearing, +0.0016 from removing the smearing and +0.0045 from the dipolar fields between the atoms (without a sample's shape). Half the change in each element's spin–orbit energy is Mn +0.0116, V −0.0056, S −0.0001. That splits what two elements cause together equally between them, and would add up to the first part if second order were exact.", "Orbital moments are means over a site's atoms, projected on orthogonalised (Löwdin) atomic orbitals, in second variation, and positive where parallel to the atom's spin.", "The anisotropy field 2|K|/M would be 0.117 T and the hardness 0.25, but no field, magnetic hardness or energy product is given as a value, since K's sign isn't settled.", "The dipolar part is summed over the spin density of the run without spin–orbit coupling. It leaves out each atom's field on itself, taking an atom to be all the points that lie nearest to it. With touching spheres as the atoms, it would be +0.0047 meV per magnetic atom, in place of +0.0045.", "In its projected form, r²SCAN sees the spin density only along the direction that is being tested, so a tilt of the spins away from that direction has no exchange field. Symmetry lets the spins cant when they lie along some of these directions. The projected form leaves out the energy of that canting, which can exceed the whole anisotropy, and reverse its sign.", "The finest k-mesh has 1,728 points. The directions' energies are summed on it by tetrahedra, which have no smearing but converge more slowly with the k-mesh. The density, the spin and orbital moments and the elements' shares have a Gaussian smearing of 0.1 eV. The PAW data and the cutoff, of 528 eV, are the defaults of the DFT code.", "The remaining notes are on the crystal's structure and ground state.", "The Mn and V ions lie on a symmetry axis and, by a rough count from the net moment, may have their d level partly filled, and no run started from a Jahn–Teller distortion that alternates from ion to ion. So r²SCAN could have missed a gap that needs such a distortion, or an order of the orbitals or charges."]}, "run_times": {"this_property": ["r²SCAN single point (10 atoms, 6×6×6 k-mesh, spin-polarised): 24 s on 4 vCPUs (Intel Xeon).", "NumPy and SciPy, dipolar sum over the spin density: 6 s on 4 vCPUs (Intel Xeon).", "r²SCAN single point with force-theorem magnetic anisotropy, continued from the converged state (10 atoms, 6×6×6 k-mesh, 12×12×12 k-mesh for the non-self-consistent bands, spin-polarised): 3.8 min on 4 vCPUs (Intel Xeon).", "Together these used 17 vCPU-minutes."]}}